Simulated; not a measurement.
{"formula": "TiBr2", "space_group": "P-3m1", "property": "a calculation that gave no result", "of": "a structure, formation energy and energy above competing phases from up to four learned potentials", "method": {"name": "a look by learned potentials, starting from the crystal as relaxed in r²SCAN+U+rVV10 (U = 1.4 eV on Ti)", "program": "UPET 0.3.1; MACE 0.3.16; ASE 3.30", "in_general": "Up to four learned potentials, and not DFT, relax the crystal, its elements and its likeliest competing phases: PET-MAD 1.6 and PET-OMATPES, which learned r²SCAN, and PET-OMat and MACE-MPA-0, which learned PBE. The first that suits it gives the values. None has dispersion or tells magnetic orders apart. For nine in ten dense, nonmagnetic crystals, volume was within 1% of r²SCAN's, and energy above competing phases within 25 meV per atom. ASE relaxes each structure, and our own scripts compare their energies. A gas is taken as a solid, with a fixed correction to r²SCAN's gas in the potentials that learned that functional."}, "notes": ["Its times may leave out other runs that it had begun."], "structure": {"cell": {"a": 3.894, "c": 6.214}, "sites": [["Ti", "1a", 0, 0, 0], ["Br", "2d", "1/3", "2/3", 0.2443]], "relaxed_in": "r²SCAN+U+rVV10 (U = 1.4 eV on Ti)", "starting_structure": "a calculated one from the Materials Project"}, "notes_on_the_results": {"notes": ["PET-MAD is left out, since it learned from calculations without spin. PET-OMATPES and PET-OMat gave no structure, since the crystal's parts lie further apart than they can feel. MACE-MPA-0 alone isn't relied on, since it can hold a gap open that is too wide. Given the above, the following numbers count as no result, and can be far off. They come from the learned potentials' own relaxations, and not from DFT's. PET-MAD gave a volume of 24.14 Å³ per atom, a formation energy of −1.186 eV per atom and a height of 104 meV per atom above the lowest mixture. PET-OMATPES, which ended with a gap too wide for it to feel across, gave a volume of 30.12 Å³ per atom, a formation energy of −1.351 eV per atom and a height of −3 meV per atom above the lowest mixture. PET-OMat, which ended with a gap too wide for it to feel across, gave a volume of 29.42 Å³ per atom, a formation energy of −1.073 eV per atom and a height of 53 meV per atom above the lowest mixture. MACE-MPA-0 gave a volume of 26.48 Å³ per atom, a formation energy of −1.068 eV per atom and a height of 50 meV per atom above the lowest mixture. In MACE-MPA-0, PET-MAD and PET-OMat, the lowest mixture is 70% Ti₇Br₁₆ (from the Materials Project, space group Pnnm) and 30% Ti₂Br₃ (from OQMD, space group C2/m), by atoms. In PET-OMATPES, it is 96% Ti₇Br₁₆ (from the Materials Project, space group Pnnm) and 4% elemental Ti (space group P6_3/mmc), by atoms."]}, "run_times": {"this_calculation": ["The learned potentials MACE-MPA-0, PET-MAD, PET-OMat and PET-OMATPES, relaxation in each, 12 runs: from 23 s (4 atoms) to 43 s (46 atoms) on 4 vCPUs, summing to 6.3 min."]}}